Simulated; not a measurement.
{"formula": "Ag2BiGeS4", "space_group": "Pmn2_1", "property": "Bader charges", "method": {"name": "r²SCAN+rVV10, with Bader's analysis of the density", "program": "our DFT code", "known_error": "In our tests on over 100 crystals, our DFT code's and VASP's mean charges of an element differed by 0.01 e in the median, and by about 0.3 e at most, in perchlorates, where our DFT code's match a calculation with all the electrons."}, "notes": ["A Bader charge is not an oxidation state: in a salt it's usually smaller, and in an alloy it also counts how the atoms share the space.", "Our own script averages the atoms' charges, and gives any maximum of the density on a bond between two like atoms of a non-metal or metalloid to those atoms.", "Electrons between the atoms, as in an electride, count as an atom's unless the density has a maximum there.", "The values leave out spin–orbit coupling."], "caution": "The crystal's structure or ground state is in some doubt; see the notes after the results.", "structure": {"cell": {"a": 9.019, "b": 6.349, "c": 6.478}, "sites": [["Ag", "4b", 0.2393, 0.1286, 0], ["Bi", "2a", 0, 0.6831, -0.0205], ["Ge", "2a", 0, 0.3692, 0.4644], ["S", "2a", 0, 0.294, 0.1208], ["S", "2a", 0, 0.7177, 0.4866], ["S", "4b", 0.2083, 0.2447, 0.6065]], "relaxed_in": "r²SCAN+rVV10", "starting_structure": "a calculated one from the Alexandria database"}, "values": {"mean_charges_e": {"Ag": 0.43, "Bi": 1.0, "Ge": 1.35, "S": -0.8}, "mean_basin_volumes_Å3": {"Ag": 21.1, "Bi": 28.2, "Ge": 13.3, "S": 25.4}}, "ground_state": {"method": "r²SCAN+rVV10", "program": "our DFT code", "energy_above_hull_meV_per_atom": 119, "magnetic_order": "none"}, "notes_on_the_results": {"notes": ["The remaining notes are on the crystal's structure and ground state.", "The crystal's relaxation moved far from the starting structure.", "Spin–orbit coupling takes the ground state's density of states at the Fermi level from 0.17 to 0.20 per eV per atom."]}, "run_times": {"this_property": ["Our DFT code, r²SCAN+rVV10 single point with Bader charges (16 atoms, 240 k-points): 38 s on 16 vCPUs (Intel Xeon)."]}}